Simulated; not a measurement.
{"formula": "Zn14GaAl", "space_group": "P4/mmm", "property": "Bader charges", "method": {"name": "r²SCAN, with Bader's analysis of the density", "program": "our DFT code", "known_error": "In our tests on over 100 crystals, our DFT code's and VASP's mean charges of an element differed by 0.01 e in the median, and by about 0.3 e at most, in perchlorates, where our DFT code's match a calculation with all the electrons."}, "notes": ["Sites are numbered by element in the order of the structure's list, and are given only where an element's atoms differ by 0.05 e or more.", "A Bader charge is not an oxidation state: in a salt it's usually smaller, and in an alloy it also counts how the atoms share the space.", "Our own script averages the atoms' charges, and gives any maximum of the density on a bond between two like atoms of a non-metal or metalloid to those atoms.", "Electrons between the atoms, as in an electride, count as an atom's unless the density has a maximum there."], "caution": "The crystal's structure or ground state is in some doubt; see the notes after the results.", "values": {"mean_charges_e": {"Zn": -0.04, "Ga": -0.11, "Al": 0.71}, "charges_of_unlike_sites_e": {"Zn1": 0.0, "Zn2": 0.01, "Zn3": -0.11, "Zn4": 0.0, "Zn5": -0.05}, "mean_basin_volumes_Å3": {"Zn": 14.7, "Ga": 16.4, "Al": 12.8}}, "structure": {"cell": {"a": 5.493, "c": 7.78}, "sites": [["Zn", "1a", 0, 0, 0], ["Zn", "1c", 0.5, 0.5, 0], ["Zn", "2e", 0, 0.5, 0.5], ["Zn", "2f", 0, 0.5, 0], ["Zn", "8r", 0.251, 0.251, 0.2457], ["Ga", "1b", 0, 0, 0.5], ["Al", "1d", 0.5, 0.5, 0.5]], "relaxed_in": "r²SCAN", "starting_structure": "a calculated one from the Alexandria database"}, "ground_state": {"method": "r²SCAN", "program": "our DFT code", "energy_above_hull_meV_per_atom": 43, "magnetic_order": "none"}, "notes_on_the_results": {"notes": ["The remaining notes are on the crystal's structure and ground state.", "Another structure of this formula, one built by analogy in space group P-6m2, lies 10 meV per atom below the crystal."]}, "run_times": {"this_property": ["Our DFT code, r²SCAN single point with Bader charges (16 atoms, 864 k-points): 25 s on 16 vCPUs (AMD EPYC)."]}}